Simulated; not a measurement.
{"formula": "Mg2AlVO6", "space_group": "R3", "property": "spin–orbit splittings at the band edges", "method": {"name": "r²SCAN with spin–orbit coupling", "program": "dft", "known_error": "In our tests on 11 semiconductors with no atom heavier than tellurium, r²SCAN's split-off energies were typically 5% under the measured ones (in Carrier and Wei, arXiv:cond-mat/0403409), while its gaps are usually too narrow, and its spin splittings have had only one test against measurement (Sakano et al., arXiv:1205.3005)."}, "notes": ["The bands, and so the gap, were made self-consistent with spin–orbit coupling, with no atom moved.", "Coordinates of k are in the reciprocal axes of the conventional cell.", "The remaining notes are on the crystal's structure and ground state.", "In our tests on thirteen oxides of pentavalent V, the gap in r²SCAN was from 13% narrower than the measured one to 30% wider, and more often wider."], "structure": {"cell": {"a": 4.979, "c": 13.22}, "sites": [["Mg", "3a", 0, 0, 0], ["Mg", "3a", 0, 0, 0.4904], ["Al", "3a", 0, 0, 0.7127], ["V", "3a", 0, 0, 0.2098], ["O", "9b", 0.0509, 0.7027, 0.7738], ["O", "9b", 0.0534, 0.3372, 0.2735]], "relaxed_in": "r²SCAN", "starting_structure": "a calculated one from the Alexandria database"}, "values": {"r²SCAN_gap_without_the_coupling_eV": 2.31, "r²SCAN_gap_with_the_coupling_eV": 2.29, "valence_top_at": "near k = (0, 0, 0.62)", "conduction_bottom_at": "near k = (0.5, 0, 0.25)", "valence_spin_splitting_meV": 20, "conduction_spin_splitting_meV": 8, "conduction_spin_splitting_coefficient_α_eV_Å": "under 0.05"}, "ground_state": {"method": "r²SCAN", "program": "dft", "energy_above_hull_meV_per_atom": 113, "magnetic_order": "none"}, "notes_on_the_results": {"notes": ["Without the coupling, neither edge is a threefold level that lies clear of the other bands, so no split-off energy is given.", "Spins at the valence edge: the band's two branches lie 20 meV apart, with their spins along [0 0 1]. The edge is a valley away from the k-points at which time reversal makes them meet, so it has no linear coefficient. Of such points the band comes nearest to the edge at Γ, 60 meV lower, near which its branches part by 2αk, with α of 0.33 eV Å along [0 0 1] and next to nothing across it.", "Spins at the conduction edge: the band's two branches lie 8.5 meV apart. The edge lies 0.119 Å⁻¹ from the zone-boundary point k = (0.5, 0, 0.5), where time reversal makes them meet, and 2.6 meV lower than the band there. Near that point they have no splitting that is linear in k, or one with a coefficient under 0.05 eV Å. The fit gives about 0.049, which is too small to be resolved here."]}, "run_times": {"this_property": ["r²SCAN+SOC single point with band energies (10 atoms, 100 k-points, with a search for the band edges over many further k-points): 11 s on 16 vCPUs (AMD EPYC)."]}}